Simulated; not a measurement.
{"formula": "CoHfF6", "space_group": "R-3m", "property": "effective masses", "method": {"name": "r²SCAN+U without spin–orbit coupling or phonons, as the bare bands' conductivity masses, averaged over each edge's carriers at 300 K", "program": "The DFT code and BoltzTraP2 26.3.1"}, "notes": ["A carrier's mass is the harmonic mean over directions.", "The distance to the next band is the least at one k-point, among the states within 0.1 eV of the edge.", "The masses are averaged over magnetic domains.", "The moments are held in their order, which a real crystal may have lost at 300 K. Another order, even of nearly the same energy, can halve or double a heavy mass.", "These masses can depend strongly on the U, and with the same U two codes differed by a quarter in one of our tests. Real carriers in such a crystal may hop as small polarons, which are left out.", "The remaining notes are on the crystal's structure and ground state.", "In our tests on five chlorides and bromides, the gap in r²SCAN with a U was up to 1.5 eV too narrow. We have tested no fluoride, whose gap may be several eV too narrow.", "r²SCAN+U can choose the wrong magnetic order, or give one to a crystal that really has none.", "With a U, an order of the d orbitals can distort a crystal far more than it really does."], "caution": "Some of these results are doubtful; see the notes after them.", "structure": {"cell": {"a": 5.731, "c": 13.81}, "sites": [["Co", "3a", 0, 0, 0], ["Hf", "3b", 0, 0, 0.5], ["F", "18h", 0.1645, 0.8355, 0.5835]], "relaxed_in": "r²SCAN+U (U = 2.3 eV on Co)", "starting_structure": "a calculated one, made by putting other elements into a structure from the Materials Project or the Crystallography Open Database and relaxing it with the learned potential PET-OMat"}, "values": {"electron_mass_mₑ": 22, "electron_masses_by_direction_mₑ": {"in the ab plane": 24, "along c": 18}, "electron_density_of_states_mass_mₑ": 12, "effective_density_of_conduction_states_at_300_K_per_cm3": 1.1e+21, "distance_to_the_next_conduction_band_of_its_spin_eV": 1.1, "hole_mass_mₑ": 33, "hole_masses_by_direction_mₑ": {"in the ab plane": 33, "along c": 33}, "hole_density_of_states_mass_mₑ": 28, "effective_density_of_valence_states_at_300_K_per_cm3": 3.7e+21, "distance_to_the_next_valence_band_of_its_spin_eV": 0.0}, "ground_state": {"method": "r²SCAN+U", "program": "dft", "energy_above_hull_meV_per_atom": 19, "magnetic_order": "antiferromagnetic"}, "notes_on_the_results": {"notes": ["The magnetic cell is twice as large as the crystal's primitive cell. That folds the bands, so the next band can be the same one, brought from another wavevector.", "The remaining notes are on the crystal's structure and ground state.", "The crystal's relaxation began in space group Fm-3m with 8 atoms in the primitive cell, and didn't keep that symmetry."], "on_the_method": {"known_error": "We have no test on magnets or on bands as narrow as its electrons' and holes', whose masses depend strongly on the functional and the U, and whose real carriers often hop as small polarons."}}, "run_times": {"this_property": ["r²SCAN+U single point with band energies, 4 runs (16 atoms, 200 k-points, spin-polarised): from 29 s (bands at 69 k-points) to 75 s (bands at 320 k-points) on 16 vCPUs (AMD EPYC), summing to 3.4 min.", "BoltzTraP2, band interpolation and Boltzmann transport (16 atoms, 6 bands, 69 irreducible k-points): 4 s on 4 vCPUs (AMD EPYC).", "Together these used 55 vCPU-minutes."]}}